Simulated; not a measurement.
{"formula": "SrLa2RhO6", "space_group": "P2_1/c", "property": "refractive index and optical absorption", "method": {"name": "r²SCAN by independent particles, moved to HSE06's gap, without excitons, local fields, phonons or spin–orbit coupling", "program": "dft", "known_error": "We have no test on magnets, and in our tests on 54 other crystals with direct gaps over 1.2 eV, it missed the refractive index measured below the gap by 3% on average."}, "notes": ["The onsets share the error of HSE06's gap. In our one test on a magnet of a 4d or 5d metal HSE06's gap was about 2 eV wider than the measured one, and in 44 magnetic insulators of 3d metals it missed by 0.7 eV on average.", "Coordinates of k are in the reciprocal axes of the conventional cell.", "The remaining notes are on the crystal's structure and ground state.", "r²SCAN can choose the wrong magnetic order, or give one to a crystal that really has none."], "caution": "Some of these results are doubtful; see the notes after them.", "values": {"refractive_index_at_long_wavelengths": 2.28, "electronic_permittivity": 5.2, "refractive_index_at_589_nm": 2.37, "refractive_index_at_589_nm_by_polarisation": {"at 19° from c": 2.35, "at 53° from a": 2.11, "along b": 2.66}, "birefringence_at_long_wavelengths": 0.09, "birefringence_at_589_nm": 0.554, "abbe_number": null, "onset_of_direct_absorption_at_1_per_μm_eV": 1.89, "onset_above_band_gap_eV": 0.17, "onset_of_direct_absorption_at_10_per_μm_eV": 1.93, "direct_absorption_at_589_nm_per_μm": 23, "efficiency_of_an_ideal_solar_cell_0.5_μm_thick_by_direct_absorption_percent": 13.8}, "structure": {"cell": {"a": 5.722, "b": 6.114, "c": 9.998, "beta": 124.02}, "sites": [["Sr", "2a", 0, 0, 0], ["La", "4e", 0.2681, 0.0587, 0.7464], ["Rh", "2d", 0.5, 0, 0.5], ["O", "4e", 0.154, 0.0631, 0.2808], ["O", "4e", 0.2718, 0.6755, 0.0536], ["O", "4e", 0.4111, 0.2208, 0.0805]], "relaxed_in": "r²SCAN", "starting_structure": "a calculated one from the Alexandria database"}, "ground_state": {"method": "r²SCAN", "program": "dft", "energy_above_hull_meV_per_atom": 68, "magnetic_order": "ferromagnetic"}, "notes_on_the_results": {"notes": ["Every transition is moved up by 1.50 eV, which makes the least direct gap 1.82 eV, as in HSE06. The band gap in HSE06 is 1.72 eV, and without phonons nothing is absorbed between the two.", "The transition across r²SCAN's least direct gap, at the zone-boundary point k = (0.5, 0, 0), is forbidden or nearly so: its Kane energy 2|p|²/m is under 0.01 eV. No transition at that point up to 3.0 eV higher has a mean Kane energy of 1 eV.", "The polarisations' onsets lie close together: their spread, from where one reaches 1 per μm to where all do, is 0.03 eV.", "Up to 9 eV, the mean ε₂, smoothed by 0.1 eV, has peaks of 4.8 at 2.1 eV, 2.1 at 3.8 eV, 5.4 at 6.4 eV and 7.0 at 7.9 eV.", "Light of 589 nm lies above the direct gap, so the index there is the real part of a complex one, which we haven't tested and which can change fast with the wavelength. The mean index doesn't rise from 656 nm to 486, where it is 3.11 and 2.03, so it has no Abbe number.", "Sunlight (AM1.5G) offers 21.9 mA/cm² above the band gap of 1.72 eV, of which a film 500 nm thick on a mirror, with no reflection at its front, absorbs 10.7 by direct transitions. With only the radiative loss of a perfect absorber with that gap, a film's efficiency would be 13.8%. That is as uncertain as the absorption near the edge.", "The shift exceeds the gap that it corrects, so the strength of the absorption near the edge is uncertain. Where that absorption is strong, the index is uncertain too, even at long wavelengths. In a magnet one shift for all transitions is crude, and those within an ion's own shell, which colour many such crystals, are missing. r²SCAN misplaces the f levels of La, so the transitions from or to them are unreliable.", "HSE06 can hold up moments and open a false gap in a compound of a 4d or 5d metal that is really a metal, as many ruthenates and molybdates are.", "The remaining notes are on the crystal's structure and ground state.", "Without a U, the gap in r²SCAN of a compound with moments on an open d shell can be several times too narrow.", "The ground state leaves out spin–orbit coupling, which is strong on Rh, and can change or remove the moments, and with them the order and any gap."]}, "run_times": {"this_property": ["HSE06 single point with band energies (20 atoms, 30 k-points, bands at 9 k-points, spin-polarised): 84 s on 16 vCPUs (AMD EPYC).", "r²SCAN single point with independent-particle optics (20 atoms, 144 k-points, 216 bands, k·p interpolation between the k-points, spin-polarised): 1.8 min on 16 vCPUs (AMD EPYC).", "r²SCAN single point with independent-particle optics (20 atoms, 144 k-points, 1 k-point for the optics, 92 empty bands, spin-polarised): 72 s on 16 vCPUs (AMD EPYC).", "Together these used 71 vCPU-minutes."]}}